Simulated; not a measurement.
{"material": "amorphous Hf₇₆Ti₁₃Al₁₁ oxide", "family": "optical oxide films and glasses", "design": {"base": "Hf", "second": "Al", "second_percent": 11, "third": "Ti", "third_percent": 13, "fourth": null, "fourth_percent": 0}, "nominal_atomic_percent": {"Al": 3.74, "Hf": 25.81, "O": 66.04, "Ti": 4.41}, "method": "One cell of this glass, which learned potentials quenched from the melt and DFT then relaxed. One cell's values scatter about the glass's. Springs kept the hot anions from pairing. So fast a quench leaves more disorder than a real glass has, and the composition may really crystallise or unmix. VASP then calculated the cells in r²SCAN+rVV10 at one k-point, without spin. A cell counts as relaxed if no force is over 0.15 eV/Å. A learned potential proposes how the ions follow a strain or a field, and directions in which it slides are pinned. That can leave one cell's modulus a fifth too high. The moduli are Voigt's averages, an upper bound. Neighbours are counted within 1.32 times the cation's usual distance to its three nearest anions, and their means are over the cations. The mean bond length averages each kind of bond's median. The formation energy is from the elements' crystals and molecules, whose runs had their own cutoff and k-meshes, with no correction. The electrons' responses are plain r²SCAN's. The spectrum is of independent electrons on a finer mesh, with the empty bands raised by HSE06's shift. Tauc's line is fitted where α is 30,000 to 200,000 per cm, and no gap is given where it ends well below the cells' lowest transitions. The index is at 633 nm, from ε∞ in a finite field, with that spectrum's dispersion.", "check_against_measurements": {"summary": "Against measurements on dense films and bulk glasses of oxides and oxynitrides, this method's mean error, and its root-mean-square error in a change, were: density 1% low and 5% (45 cases); Young's modulus 18% low and 21% (29 cases); index 1% high and 3% (34 cases); dielectric constant κ 3% low and 37% (76 cases); Tauc gap 13% low and 23% (31 cases, and 1 with no value). Over amorphous materials of all sorts, they were 1% high and 2% for 50 bond lengths, and 1% high and 13% for 53 coordination numbers. No formation energy or thermal conductivity was compared.", "properties": {"density": {"bar": "met", "least_change_taken_as_resolved": "12%"}, "Young's modulus": {"bar": "missed, with an error in a change of 21% (23% among films), against a bar of 11% and 64% for predicting no change", "least_change_taken_as_resolved": "26%"}, "refractive index": {"bar": "missed, with an error in a change of 4.1% among films, against a bar of 3.5% and 19% for predicting no change", "least_change_taken_as_resolved": "7%"}, "dielectric constant κ": {"bar": "missed, with an error in a change of 37% (45% among films), against a bar of 15% and 90% for predicting no change", "least_change_taken_as_resolved": "57%"}, "Tauc gap": {"bar": "missed, with an error in a change of 23%, against a bar of 9% and 39% for predicting no change", "least_change_taken_as_resolved": "26%"}, "mean bond length": {"bar": "missed, with an error in a change of 2.7% among films, against a bar of 2% and 22% for predicting no change", "least_change_taken_as_resolved": "4%"}, "mean coordination number": {"bar": "missed, with an error in a change of 13% (15% among films), against a bar of 10% and 69% for predicting no change", "least_change_taken_as_resolved": "17%"}}}, "atoms_in_the_cell": {"Al": 4, "Hf": 26, "O": 68, "Ti": 5}, "density_g_per_cm3": 8.139, "youngs_modulus_gpa": 126.359, "mean_coordination": 6.114, "mean_bond_length_angstrom": 2.05, "formation_energy_ev_per_atom": -3.622, "bulk_modulus_gpa": 141.758, "shear_modulus_gpa": 46.75, "failures": [], "structure_from_the_learned_potential": {"cubic_cell_side_angstrom": 10.747, "positions_angstrom": {"Al": [[0.386, 2.325, 7.034], [6.974, 0.149, 9.182], [4.362, 10.539, 3.534], [4.259, 6.63, 4.793]], "Hf": [[3.638, 10.649, 10.587], [10.091, 10.707, 10.098], [9.288, 5.348, 10.32], [4.529, 4.014, 7.055], [9.654, 8.036, 1.821], [6.85, 7.243, 10.198], [7.447, 2.66, 7.341], [2.35, 3.828, 4.463], [5.564, 7.418, 2.385], [7.389, 6.055, 5.688], [3.699, 0.853, 6.81], [10.581, 6.309, 4.955], [1.192, 5.378, 8.546], [4.194, 5.297, 10.073], [4.835, 8.416, 7.873], [6.612, 3.345, 10.525], [8.417, 8.405, 7.582], [9.452, 2.88, 4.667], [3.92, 2.564, 1.968], [2.031, 8.561, 3.004], [1.706, 8.146, 10.37], [1.653, 2.274, 9.724], [1.06, 0.791, 4.187], [6.672, 10.555, 1.516], [6.649, 0.253, 5.683], [1.579, 5.399, 1.425]], "O": [[0.32, 9.785, 3.293], [6.593, 7.476, 6.84], [6.405, 8.62, 0.912], [2.897, 6.575, 0.339], [2.658, 9.287, 1.175], [9.014, 4.899, 4.882], [10.57, 9.04, 0.36], [5.476, 2.081, 7.012], [4.562, 0.5, 1.929], [1.419, 0.819, 6.325], [0.398, 8.93, 6.455], [7.27, 2.022, 9.227], [0.827, 7.25, 1.993], [7.274, 5.182, 9.955], [5.241, 3.102, 3.446], [10.744, 1.722, 0.263], [2.094, 4.214, 10.383], [0.448, 6.386, 10.337], [10.701, 2.127, 3.006], [2.719, 9.612, 7.187], [9.086, 6.926, 6.387], [8.43, 6.768, 1.038], [9.544, 7.764, 3.877], [6.993, 0.517, 3.511], [9.794, 9.712, 8.375], [9.774, 0.65, 4.817], [2.594, 2.009, 3.558], [8.514, 9.651, 2.399], [7.469, 2.212, 5.216], [4.763, 3.726, 0.599], [9.399, 2.73, 6.786], [5.516, 6.217, 0.835], [3.88, 7.581, 6.214], [2.71, 10.163, 3.993], [8.63, 7.183, 9.159], [2.894, 4.283, 2.456], [5.273, 10.212, 7.088], [6.587, 4.505, 6.62], [8.149, 10.695, 10.621], [3.196, 1.192, 8.811], [2.713, 1.62, 0.582], [6.673, 1.958, 1.407], [7.613, 0.513, 7.446], [6.792, 9.032, 8.868], [8.613, 3.433, 0.251], [6.019, 6.509, 4.197], [8.438, 3.194, 2.889], [1.581, 7.53, 4.702], [1.015, 5.996, 6.571], [0.669, 2.921, 5.311], [1.409, 3.359, 8.012], [1.765, 7.473, 8.429], [3.821, 5.032, 5.266], [5.234, 6.782, 9.076], [1.439, 10.109, 9.587], [3.769, 8.933, 9.55], [10.542, 4.512, 1.238], [3.219, 2.768, 6.16], [3.293, 5.197, 8.186], [5.592, 0.226, 10.347], [5.299, 3.855, 8.947], [0.886, 5.084, 3.732], [10.059, 4.693, 8.688], [5.498, 9.259, 3.182], [3.705, 7.236, 3.19], [0.203, 1.203, 8.49], [7.982, 9.429, 5.49], [4.764, 0.628, 4.977]], "Ti": [[6.82, 2.348, 3.253], [9.209, 9.751, 4.136], [9.848, 2.871, 1.498], [1.928, 7.851, 6.557], [0.937, 10.221, 7.662]]}}, "structure_relaxed_by_dft": {"cubic_cell_side_angstrom": 10.742, "positions_angstrom": {"Al": [[0.396, 2.318, 7.023], [6.975, 0.16, 9.178], [4.358, 10.529, 3.533], [4.272, 6.63, 4.788]], "Hf": [[3.637, 10.643, 10.59], [10.089, 10.704, 10.088], [9.273, 5.351, 10.316], [4.525, 4.01, 7.049], [9.654, 8.035, 1.817], [6.835, 7.242, 10.185], [7.449, 2.663, 7.34], [2.353, 3.829, 4.462], [5.579, 7.41, 2.382], [7.388, 6.056, 5.699], [3.706, 0.854, 6.804], [10.565, 6.316, 4.966], [1.188, 5.378, 8.547], [4.191, 5.293, 10.068], [4.821, 8.419, 7.874], [6.599, 3.336, 10.522], [8.397, 8.421, 7.579], [9.447, 2.88, 4.668], [3.919, 2.557, 1.969], [2.037, 8.552, 3.004], [1.707, 8.136, 10.376], [1.655, 2.279, 9.717], [1.061, 0.786, 4.178], [6.678, 10.546, 1.517], [6.639, 0.261, 5.676], [1.573, 5.393, 1.436]], "O": [[0.313, 9.772, 3.288], [6.583, 7.479, 6.841], [6.375, 8.624, 0.901], [2.896, 6.567, 0.339], [2.652, 9.282, 1.179], [9.008, 4.898, 4.895], [10.567, 9.043, 0.357], [5.479, 2.066, 7.013], [4.558, 0.489, 1.926], [1.431, 0.815, 6.317], [0.418, 8.932, 6.444], [7.295, 2.025, 9.225], [0.831, 7.252, 1.984], [7.254, 5.176, 9.947], [5.235, 3.099, 3.449], [10.736, 1.735, 0.239], [2.084, 4.22, 10.38], [0.443, 6.385, 10.335], [10.683, 2.124, 2.999], [2.734, 9.6, 7.19], [9.083, 6.947, 6.385], [8.413, 6.779, 1.034], [9.541, 7.762, 3.868], [7.009, 0.512, 3.51], [9.804, 9.705, 8.366], [9.775, 0.646, 4.815], [2.59, 2.003, 3.551], [8.502, 9.638, 2.385], [7.466, 2.207, 5.221], [4.752, 3.726, 0.598], [9.403, 2.717, 6.778], [5.513, 6.213, 0.829], [3.881, 7.578, 6.208], [2.708, 10.156, 3.995], [8.617, 7.179, 9.149], [2.889, 4.271, 2.458], [5.272, 10.202, 7.066], [6.584, 4.5, 6.622], [8.149, 10.682, 10.615], [3.188, 1.187, 8.796], [2.716, 1.628, 0.578], [6.664, 1.951, 1.414], [7.611, 0.494, 7.449], [6.779, 9.031, 8.869], [8.587, 3.445, 0.278], [6.032, 6.513, 4.206], [8.433, 3.202, 2.895], [1.58, 7.523, 4.707], [1.009, 5.996, 6.572], [0.675, 2.906, 5.3], [1.406, 3.362, 8.007], [1.77, 7.469, 8.432], [3.827, 5.034, 5.267], [5.224, 6.774, 9.056], [1.444, 10.115, 9.587], [3.766, 8.926, 9.561], [10.53, 4.513, 1.232], [3.22, 2.763, 6.15], [3.286, 5.188, 8.181], [5.589, 0.247, 10.331], [5.298, 3.839, 8.941], [0.881, 5.086, 3.731], [10.047, 4.687, 8.685], [5.5, 9.253, 3.193], [3.707, 7.231, 3.189], [0.215, 1.194, 8.475], [7.986, 9.427, 5.495], [4.762, 0.639, 4.964]], "Ti": [[6.82, 2.351, 3.26], [9.194, 9.753, 4.13], [9.838, 2.871, 1.49], [1.932, 7.841, 6.548], [0.956, 10.215, 7.669]]}}, "run_times": ["melt and quench on the learned potential PET-MAD-S 1.6 (with VASP's single points, to correct its pressure), 6 runs (98 to 103 atoms): 4,903 to 10,305 s each on 4 vCPUs (AMD EPYC).", "r²SCAN+rVV10 relaxation in VASP, 6 runs (98 to 103 atoms): 448 to 1,556 s each on 16 vCPUs (AMD EPYC, Intel Xeon).", "r²SCAN response to a field in VASP, 4 runs (100 to 103 atoms): 816 to 2,543 s each on 16 vCPUs (AMD EPYC, Intel Xeon).", "r²SCAN+rVV10 force constants in VASP, 4 runs (100 to 103 atoms): 657 to 1,148 s each on 16 vCPUs (AMD EPYC, Intel Xeon).", "r²SCAN+rVV10 elastic constants in VASP, 6 runs (98 to 103 atoms): 1,079 to 3,496 s each on 16 vCPUs (AMD EPYC, Intel Xeon).", "HSE06 levels in VASP, 4 runs (100 to 103 atoms): 155 to 318 s each on 16 vCPUs (AMD EPYC, Intel Xeon).", "r²SCAN optical spectrum in VASP, 4 runs (100 to 103 atoms): 604 to 1,059 s each on 16 vCPUs (AMD EPYC)."]}